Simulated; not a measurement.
{"formula": "Rb", "space_group": "Im-3m", "property": "relaxed structure and ground state", "method": {"name": "r²SCANh", "program": "dft", "in_general": "The crystal is relaxed with density functional theory in a plane-wave PAW code, using r²SCANh, a hybrid of r²SCAN with a tenth of exact exchange, with spin. DFT starts from a learned potential's guess (PET-MAD or PET-OMat) where that lies near the starting structure, and from the starting structure too where the guess goes far. A few collinear magnetic orders are tried wherever a moment survives, and the relaxation keeps the starting symmetry unless such an order lowers it. All this is at 0 K, for perfectly ordered crystals, without zero-point energy, spin–orbit coupling, a Hubbard U or long-range dispersion forces. Here r²SCAN relaxes each crystal first and searches its magnetic orders. r²SCANh then relaxes it again on a coarser k-mesh, and its energy is corrected to the usual mesh by the change that r²SCAN shows between the two. That leaves an error of about 2 meV per atom in an insulator, and up to 20 in a metal. Where both functionals give a crystal no moments and a gap of over 0.15 eV, and r²SCAN shows that the coarser mesh displaces its structure, that is corrected in the same way."}, "notes": ["r²SCANh began from r²SCAN's result, and ran on a coarser k-mesh. Its energy is corrected to the usual mesh by the change that r²SCAN shows between the two, which in a metal leaves it uncertain by 5 to 20 meV per atom."], "structure": {"cell": {"a": 5.759}, "sites": [["Rb", "2a", 0, 0, 0]], "relaxed_in": "r²SCANh", "starting_structure": "a measured one from the Crystallography Open Database", "before_relaxation": {"space_group": "Im-3m", "cell": {"a": 5.609}, "sites": [["Rb", "2a", 0, 0, 0]]}}, "values": {"volume_Å3_per_atom": 95.51, "density_g_per_cm3": 1.49, "formation_energy_eV_per_atom": -0.001, "band_gap_eV": 0.0, "magnetic_order": "none"}, "measured": ["Measured at 77 K: a = 5.609 Å (Kelly and Pearson, Canadian Journal of Physics, 1955; COD 9012877). The relaxed volume is 8.2% larger."], "notes_on_the_results": {"notes": ["Relaxed Rb: space group Im-3m, 1 atom in the primitive cell, 95.51 Å³ per atom, 1.49 g/cm³", "Neighbours: Rb has 8 Rb at 4.99 Å [cube].", "Formation energy: −0.001 eV per atom, from bcc Rb (space group Im-3m).", "Magnetism: no moments.", "r²SCAN had relaxed the crystal to 94.90 Å³ per atom.", "Band gap (r²SCANh): none, so it is a metal."]}, "run_times": {"this_calculation": ["r²SCAN single point, 3 runs (1 atom): from 2 s (8×8×8 k-mesh) to 4 s (13×13×13 k-mesh) on 4 vCPUs (Intel Xeon), summing to 9 s.", "r²SCAN relaxation, 3 runs (1 atom): from 6 s (2,048 k-points, 2 steps) to 19 s (10×10×10 k-mesh, spin-polarised, 4 steps) on 4 vCPUs (Intel Xeon), summing to 40 s.", "r²SCANh relaxation (1 atom, 8×8×8 k-mesh, 4 steps): 42 s on 16 vCPUs (AMD EPYC).", "Together these used 14 vCPU-minutes."]}}